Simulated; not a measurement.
{"material": "amorphous Dy₀.₇Ga₀.₃O₁.₅ on 4H-SiC", "family": "amorphous insulators on GaN and silicon carbide", "design": {"channel": "4H-SiC", "host": "Dy", "guest": "Ga", "share": 0.3, "nitrogen": 0}, "what": "band alignment of amorphous Dy₀.₇Ga₀.₃O₁.₅ on 4H-SiC(0001)", "method": "The line-up is the mean of 10 stacks in r²SCAN, and the insulator's edges are the median of 6 vibrating cells in dielectric-dependent PBE0. All were quenched with the learned potential PET-MAD. The channel's edges are HSE06's, with spin–orbit coupling. The code is our DFT code, but for the channel's lattice and spin–orbit shift and the permittivity, which are VASP's. The interfaces are abrupt, with no interlayer. A stack has a gap if r²SCAN gives it over 0.3 eV at its one k-point. The others are averaged in, and the barriers are unsound if they are the majority. The optical permittivity is from r²SCAN in VASP.", "check_against_measurements": {"summary": "Barriers for holes were compared with 18 photoemission values from three groups, mostly of simple oxides on GaN. A change of insulator within one group's values was 0.63 eV off, against 1.03 eV for predicting no change, but among the metal oxides alone it was hardly better than predicting no change. Barriers for electrons failed the same check (1.6 eV off, no better than no change), and oxynitrides, the interface's own dipole and the other properties are unchecked.", "properties": {"barrier for holes": {"bar": "missed, with an error in a change of 0.63 eV, where 0.5 was allowed and predicting no change gives 1.03", "least_change_taken_as_resolved": "0.65 eV"}}, "failed": {"barrier for electrons": "an error in a change of 1.63 eV, against a bar of 0.50 and 1.60 for predicting no change"}}, "known_limit": "Against 12 measured cases on GaN and SiC, ten of this method's conduction edges were within about 0.8 eV, as often high as low. MgO's was about 3 eV too low, and that of an oxide of Al and Ti 1.5 eV too high. So a change in the barrier for electrons between insulators was no better than predicting none. Where our DFT code holds a lanthanide's 4f shell in the core, it uses pslibrary's PAW files with an added f projector. That projector was set by agreement with VASP, so a repeat in VASP isn't wholly independent.", "caveats": ["The learned potential treated Dy as Y. DFT has Dy with its 4f shell in the core, so the edges leave out any 4f levels.", "By our own rule, a cell is partly crystallised if its cations' strongest Bragg peak is over half a perfect crystal's. Glassy ones have 0.15 to 0.4 of it, and some lie between.", "The hybrid's gaps of these glasses can miss those of real films by about 2 eV either way. Silica's is 9.9 eV against a measured 8.9 (Afanas'ev and Stesmans, 2000), and MgO's barriers on GaN are 2.3 eV for holes and 0.1 for electrons, against a measured 1.2 and 2.8 (Supardan and colleagues, 2019)."], "percent_of_stacks_with_a_gap": 90.0, "channel_gap_ev": 3.137, "values": {"electron_barrier_ev": -0.073, "hole_barrier_ev": 2.407, "insulator_gap_ev": 5.471, "density_g_cm3": 7.317, "optical_permittivity": 3.644}, "standard_errors_of_sampling": {"electron_barrier_ev": 0.122, "hole_barrier_ev": 0.106, "insulator_gap_ev": 0.078, "density_g_cm3": 0.08, "optical_permittivity": 0.029}, "partly_crystallised_but_counted_with_the_rest": {"stacks": "0 of 10", "cells_of_the_glass": "0 of 6"}, "definitions": "The barrier for holes is the channel's valence edge less the insulator's, and that for electrons is the insulator's conduction edge less the channel's. By our own rule, the glass's valence edge passes over one filled level for every 20 anions, which in oxides usually puts it 0.2 to 0.7 eV under the highest, and with nitrogen can put it further. Its conduction edge passes over up to as many empty levels that are spread over fewer than ten atoms.", "run_times": ["r²SCAN and HSE06 on the channel's crystal in our DFT code (8 atoms): 8 s on 16 vCPUs (Intel Xeon).", "melt, quench and vibrations of the glass with PET-MAD, 6 runs (100 atoms): 1,215 to 1,821 s each on 4 vCPUs (AMD EPYC, Intel Xeon).", "r²SCAN relaxation of the glass in our DFT code, 6 runs (100 atoms): 254 to 564 s each on 16 vCPUs (AMD EPYC, Intel Xeon).", "levels of the glass in our DFT code, once with HSE06 and twice with dielectric-dependent PBE0, 6 runs (100 atoms): 234 to 419 s each on 16 vCPUs (AMD EPYC).", "melt and quench of the insulator on the channel with PET-MAD, 10 runs (280 atoms): 932 to 1,899 s each on 16 vCPUs (AMD EPYC).", "r²SCAN relaxation of the stack in our DFT code, 10 runs (376 atoms): 204 to 371 s each on 16 vCPUs (AMD EPYC)."]}